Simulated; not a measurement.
{"formula": "ZnInAsSe", "space_group": "R3m", "property": "large polarons", "method": {"name": "r²SCAN+rVV10, by Fröhlich's model and Feynman's solution of it, from the band masses, the Born charges and the vibrations at Γ, with the response to a field in r²SCAN", "program": "dft", "known_error": "In our tests on six simple semiconductors and halides, the electrons' coupling lay within 20% of the value that follows from measurements in five (listed by Devreese, arXiv:cond-mat/0004497) and was half of it in CuCl (whose measured phonon we took from memory), and holes, edges of d or f bands and compounds of Pb, Bi or Po weren't tested."}, "notes": ["Spin–orbit coupling is left out. Where an edge is made of the levels of In or As or Se, other than s levels, it can change that carrier's mass severalfold, and the other values change with the mass.", "Masses are in electron masses, at the polar phonons' energy from each band edge, and α is the Fröhlich coupling. The model leaves out short-range forces, which can trap a carrier whatever its α."], "caution": "Some of these results are doubtful; see the notes after them.", "structure": {"cell": {"a": 4.174, "c": 20.265}, "sites": [["Zn", "3a", 0, 0, 0], ["In", "3a", 0, 0, 0.4972], ["As", "3a", 0, 0, 0.1194], ["Se", "3a", 0, 0, 0.6281]], "relaxed_in": "r²SCAN+rVV10", "starting_structure": "a calculated one from the Alexandria database"}, "values": {"electron_frohlich_coupling": 0.173, "electron_polaron_binding_meV": 4.8, "electron_polaron_mass_m_e": 0.068, "hole_frohlich_coupling": 0.419, "hole_polaron_binding_meV": 12, "hole_polaron_mass_m_e": 0.45, "mean_longitudinal_polar_phonon_meV": 28}, "ground_state": {"method": "r²SCAN+rVV10", "program": "dft", "energy_above_hull_meV_per_atom": 49, "magnetic_order": "none"}, "notes_on_the_results": {"notes": ["ε∞ is 9.00 and ε₀ is 12.4, and 1/ε∞ − 1/ε₀, as a mean over directions, is 0.0302. The longitudinal polar modes that screen most lie between 22 and 31 meV.", "Electrons, at Γ: the conductivity mass is 0.066, and α uses ⟨√m⟩² = 0.066. Summed over the polar modes, α is 0.17, and with a mean phonon of 28 meV the length √(ħ/2mω) is 45.8 Å. The polaron is bound by 4.8 meV, and its mass is 0.068.", "Holes, at Γ: the conductivity mass is 0.41, and α uses ⟨√m⟩² = 0.39, over 2 bands. Summed over the polar modes, α is 0.42, and with a mean phonon of 28 meV the length √(ħ/2mω) is 18.8 Å. The polaron is bound by 11.7 meV, and its mass is 0.45. With the band's anisotropy, the coupling is taken to add to the polaron's mass as α = 0.49 would in a round band. By direction and band, the masses run from about 0.052 to 3.3 or more, so one mass stands for them only roughly.", "With so narrow a calculated gap, ε∞ and a light band's mass can be far off, and the polarons' values with them.", "The remaining notes are on the crystal's structure and ground state.", "At its size, the gap in r²SCAN+rVV10 is typically 20 to 40% too narrow, by our tests, and can be under half the real one."]}, "run_times": {"this_property": ["r²SCAN+rVV10 finite-difference Γ-point phonons with their ground state (4 atoms, 392 k-points): 31 s on 16 vCPUs (AMD EPYC).", "r²SCAN DFPT permittivity and Born charges with their ground state (4 atoms, 392 k-points, further k-points of its own for the field's response): 55 s on 16 vCPUs (AMD EPYC).", "r²SCAN+rVV10 single point with band energies (4 atoms, 256 k-points, bands at 56 k-points): 13 s on 4 vCPUs (AMD EPYC).", "Together these used 24 vCPU-minutes."]}}